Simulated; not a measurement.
{"formula": "FrZn2Br5", "space_group": "P2_1/m", "property": "orbital make-up of the electronic states", "method": {"name": "r²SCAN+rVV10, with Löwdin's projections of the states", "program": "our DFT code", "known_error": "In our tests on 61 crystals, our DFT code and VASP agreed within 0.05 eV on a centre and 1 point on a share nine times in ten, but another choice of orbitals often changes a share by 10 to 60% of itself, and typically moves a centre by 0.1 eV, or by 0.3 for an early metal's d and 0.7 for a metal's p."}, "notes": ["Our DFT code projects the states on free atoms' orbitals, made orthogonal by Löwdin's method, and our own script averages over energy, so counts and shares are approximate.", "A shell's centre is the mean energy of the middle 80% of its filled states, over all its element's atoms, and its marks are the means around their 10% and 90% points. Its count includes its share of the bonds, so a formally empty shell has one too.", "In our tests against measurement (in arXiv:1505.05245 and arXiv:2007.11150), r²SCAN put the d states of Zn and Cd 1.6 to 3.2 eV too high.", "Energies are from the valence-band top, and states are counted down to −17 eV. A shell may have gaps between its marks, so its centre is a mean and needn't be a level. Weight in a distant band can pull a mark far out, and the centre too.", "The shares of the highest filled and the lowest empty state are means over any states that are degenerate with them. Those within 0.3 eV can differ, since a flatter band nearby can outweigh that state.", "These states are calculated without spin–orbit coupling, which would split Br 4p.", "The remaining notes are on the crystal's structure and ground state.", "Nearly all the compounds of Fr from which the hull is built are copies of like elements' compounds, so a missing competing phase is likelier than usual.", "The gap of a halide in r²SCAN+rVV10 is typically 25 to 35% too narrow, by our tests.", "With spin–orbit coupling a gap in r²SCAN+rVV10 is usually too narrow, so it needn't be nearer the real one than the gap without."], "caution": "Some of these results are doubtful; see the notes after them.", "structure": {"cell": {"a": 8.087, "b": 6.066, "c": 11.28, "beta": 109.22}, "sites": [["Fr", "2e", 0.0219, 0.25, 0.2662], ["Zn", "2e", 0.3832, 0.25, 0.0491], ["Zn", "2e", 0.463, 0.25, 0.6948], ["Br", "2e", 0.0895, 0.25, 0.9409], ["Br", "2e", 0.1625, 0.25, 0.6143], ["Br", "2e", 0.5253, 0.25, 0.2661], ["Br", "2e", 0.5949, 0.25, 0.9368], ["Br", "2e", 0.6915, 0.25, 0.617]], "relaxed_in": "r²SCAN+rVV10", "starting_structure": "a guess, made by putting other elements into another crystal's structure, with its cell estimated from like compounds, by learned potentials and a fit to DFT's volumes"}, "values": {"filled_shells": {"Zn 3d": {"electrons_per_atom": 10.0, "centre_eV": -5.72, "lower_mark_eV": -6.0, "upper_mark_eV": -5.1}, "Br 4p": {"electrons_per_atom": 5.6, "centre_eV": -1.41, "lower_mark_eV": -3.8, "upper_mark_eV": -0.3}}, "shares_within_0.3_eV_of_the_valence_band_top_percent": {"Br 4p": 96, "Zn 3d": 2, "the rest": 2}, "shares_within_0.3_eV_of_the_conduction_band_bottom_percent": {"Br 4p": 21, "Zn 3d": 1, "the rest": 79}, "shares_of_the_highest_filled_state_percent": {"Br 4p": 95, "Zn 3d": 3, "the rest": 2}, "shares_of_the_lowest_empty_state_percent": {"Br 4p": 18, "Zn 3d": 1, "the rest": 82}}, "ground_state": {"method": "r²SCAN+rVV10", "program": "our DFT code", "energy_above_hull_meV_per_atom": 49, "magnetic_order": "none"}, "notes_on_the_results": {"notes": ["The rest of the states lies in shells that aren't named, such as most elements' outer s, or in no orbital, as between the atoms. At the conduction-band bottom it is so large that the named shells are a poor description. Most metals' empty p shells aren't projected on, so their neighbours' counts and shares take in part of that weight."]}, "run_times": {"this_property": ["Our DFT code, r²SCAN+rVV10 single point with density of states (16 atoms, 48 k-points, 432-point k-mesh for the density of states): 38 s on 16 vCPUs (AMD EPYC)."]}}